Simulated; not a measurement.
{"formula": "YSc3Al8", "space_group": "P3m1", "property": "electric field gradients and quadrupole couplings", "method": {"name": "r²SCAN", "program": "dft", "known_error": "In our tests on 74 crystals, 83 quadrupole couplings of various elements lay typically 10% from the measured ones, and within 25% four times in five, though small ones can be far off."}, "notes": ["The gradients are for atoms at rest. Vzz is the tensor's principal value of largest size. A coupling is the size of eQVzz/h, for the isotope's tabulated quadrupole moment Q (Stone, IAEA, INDC(NDS)-0833, 2021). A site's number counts its element's sites in the structure's order."], "caution": "Some of these results are doubtful; see the notes after them.", "values": {"sites": {"Y": {"Vzz_1e21_V_per_m2": -0.91, "asymmetry": 0.0}, "Sc1": {"Vzz_1e21_V_per_m2": -0.16, "asymmetry": 0.0, "isotope": "45Sc", "quadrupole_coupling_size_MHz": 0.864, "highest_NQR_line_MHz": 0.185}, "Sc2": {"Vzz_1e21_V_per_m2": -0.41, "asymmetry": 0.0, "isotope": "45Sc", "quadrupole_coupling_size_MHz": 2.16, "highest_NQR_line_MHz": 0.462}, "Sc3": {"Vzz_1e21_V_per_m2": -0.31, "asymmetry": 0.0, "isotope": "45Sc", "quadrupole_coupling_size_MHz": 1.67, "highest_NQR_line_MHz": 0.359}, "Al1": {"Vzz_1e21_V_per_m2": 1.15, "asymmetry": 0.0, "Vzz_axis": "along c", "isotope": "27Al", "quadrupole_coupling_size_MHz": 4.07, "highest_NQR_line_MHz": 1.22}, "Al2": {"Vzz_1e21_V_per_m2": 1.77, "asymmetry": 0.0, "Vzz_axis": "along c", "isotope": "27Al", "quadrupole_coupling_size_MHz": 6.28, "highest_NQR_line_MHz": 1.88}, "Al3": {"Vzz_1e21_V_per_m2": -0.82, "asymmetry": 0.45, "Vzz_axis": "at right angles to c", "isotope": "27Al", "quadrupole_coupling_size_MHz": 2.92, "highest_NQR_line_MHz": 0.846}, "Al4": {"Vzz_1e21_V_per_m2": 0.5, "asymmetry": 0.18, "Vzz_axis": "at 31° to its shortest bond (to Al)", "isotope": "27Al", "quadrupole_coupling_size_MHz": 1.78, "highest_NQR_line_MHz": 0.531}}}, "structure": {"cell": {"a": 5.379, "c": 8.882}, "sites": [["Y", "1a", 0, 0, 0], ["Sc", "1a", 0, 0, 0.3682], ["Sc", "1b", "1/3", "2/3", 0.5], ["Sc", "1b", "1/3", "2/3", 0.8615], ["Al", "1c", "2/3", "1/3", 0.435], ["Al", "1c", "2/3", "1/3", 0.9324], ["Al", "3d", 0.4961, 0.5039, 0.1884], ["Al", "3d", 0.8372, 0.1628, 0.6799]], "relaxed_in": "r²SCAN", "starting_structure": "a calculated one from the Alexandria database"}, "ground_state": {"method": "r²SCAN", "program": "dft", "energy_above_hull_meV_per_atom": 16, "magnetic_order": "none"}, "notes_on_the_results": {"notes": ["By Löwdin's projections, Al1's p orbital along the axis of Vzz holds 0.66 electrons, and the two across it 0.87 each on average; Al2's p orbital along the axis of Vzz holds 0.63 electrons, and the two across it 0.85 each on average; Al3's p orbital along the axis of Vzz holds 0.87 electrons, and the two across it 0.77 each on average. These counts move charge from anions to cations, so they compare only between sites with like neighbours, and to about 0.03 electron. In our tests such counts followed large changes of a gradient, but not always those of about 10%.", "At Y, Sc1, Sc2 and Sc3, a coarser mesh of k-points may change the gradient by up to a quarter, or by 0.04 × 10²¹ V/m² where it is small.", "The remaining notes are on the crystal's structure and ground state.", "Another structure of this formula, one from Alexandria in space group R3m, lies 9 meV per atom below the crystal."]}, "run_times": {"this_property": ["r²SCAN single point with electric field gradients (12 atoms, 1,029 k-points): 10 s on 16 vCPUs (AMD EPYC).", "r²SCAN single point with electric field gradients (12 atoms, 450 k-points): 27 s on 4 vCPUs (AMD EPYC).", "r²SCAN single point (12 atoms, 450 k-points): 25 s on 4 vCPUs (AMD EPYC).", "Together these used 6.1 vCPU-minutes."]}}